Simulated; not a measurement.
{"formula": "YRh3C", "space_group": "Pm-3m", "property": "surface energy and work function", "of": {"face": "(1 1 0)", "termination": "half a plane of Rh, with YRhC at 1.47 Å beneath it as cut"}, "method": {"name": "r²SCAN on a slab", "program": "dft", "known_error": "In our r²SCAN tests, work functions were 0.2 eV too low on average and up to 0.7 (37 faces of 16 crystals), and five elements' mean surface energies within 21% of measurement; compounds' are untested."}, "notes": ["The surface stress is rough: in our test on one face of a metal, it went from 0.8 to 1.9 N/m with the mesh and the thickness.", "The cut leaves half of one plane on each side, and a face that ends in a whole plane can have very different values.", "The cut breaks 24.6 Rh–Rh (2.94 Å), 24.6 Y–Rh (2.94 Å) and 8.2 Rh–C (2.08 Å) bonds per nm², for the two new faces together.", "The slab is bare and stoichiometric. A learned potential (PET-OMat) chose its cut and starting positions, from which r²SCAN relaxed it. A reconstruction may have been missed, and no other thickness was tried."], "values": {"surface_energy_J_per_m2": 2.01, "work_function_eV": 3.77, "tensile_surface_stress_averaged_over_directions_N_per_m": 2.1, "outer_atoms_move_out_from_slab_middle_A": {"Rh": -0.22}}, "structure": {"cell": {"a": 4.151}, "sites": [["Y", "1a", 0, 0, 0], ["Rh", "3c", 0, 0.5, 0.5], ["C", "1b", 0.5, 0.5, 0.5]], "relaxed_in": "r²SCAN", "starting_structure": "a calculated one from the Materials Project", "slab": {"atoms": 50, "thickness_A": 14.7, "surface_cell": {"a": 5.87, "b": 8.3, "gamma": 90.0}}}, "ground_state": {"method": "r²SCAN", "program": "dft", "energy_above_hull_meV_per_atom": 8, "magnetic_order": "none"}, "notes_on_the_results": {"notes": ["Another cut of this face gives 2.24 J/m², as the mean of its two sides."]}, "run_times": {"this_property": ["The learned potential PET-OMat, first guess at the structure, which DFT may not use (5 atoms): 13 s on 4 vCPUs (Intel Xeon).", "The learned potential PET-OMat, screening and relaxations of candidate slabs, 3 runs (at most 112 atoms): from 27 s (1 face) to 85 s (7 faces) on 16 vCPUs (Intel Xeon), summing to 2.4 min.", "r²SCAN relaxation in a fixed cell, 5 runs (cell with vacuum): from 22 s (20 atoms, 81 k-points, 6 steps) to 98 s (60 atoms, 28 k-points, 7 steps) on 16 vCPUs (AMD EPYC), summing to 4.2 min.", "r²SCAN single point, 7 runs: from 19 s (20 atoms, 196 k-points, cell with vacuum) to 96 s (60 atoms, 60 k-points, cell with vacuum) on 16 vCPUs (AMD EPYC), summing to 5.5 min.", "r²SCAN single point, 3 runs (5 atoms): from 13 s (3,136 k-points) to 33 s (3,220 k-points) on 4 vCPUs (AMD EPYC), summing to 72 s.", "Together these used 3.3 vCPU-hours.", "These runs were for 5 cuts of its faces together."]}}